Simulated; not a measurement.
{"formula": "BP", "space_group": "F-43m", "property": "an insulator's gap by GW with its levels iterated, and r²SCAN's screening held", "method": {"name": "evGW₀, starting from the crystal as relaxed in r²SCAN", "program": "VASP 6.6.1; our DFT code", "as_run": ["evGW₀, by VASP on top of our DFT code's G₀W₀, on the structure that r²SCAN relaxed in our DFT code, without spin–orbit coupling or phonons. The levels in G are iterated, while the orbitals and the screening stay r²SCAN's."], "by_quantity": ["band gap, least direct gap: evGW₀"], "in_general": "The quasiparticle levels are put back into the Green's function until they reproduce themselves, while the orbitals and the screening stay r²SCAN's. That suits s and p semiconductors, and fails where r²SCAN's bands are poor. Spin–orbit coupling and phonons are left out. On nine simple solids it missed measured gaps, with phonons' effect removed, by 0.1 eV on average and 0.4 at worst. Our DFT code calculates the first step and VASP the further cycles. Our own scripts extrapolate the first step in plane waves and k-points, add the cycles' change, and interpolate onto denser bands."}, "notes": ["evGW₀, by VASP on top of our DFT code's G₀W₀, on the structure that r²SCAN relaxed in our DFT code, without spin–orbit coupling or phonons. The levels in G are iterated, while the orbitals and the screening stay r²SCAN's.", "Convergence: the first step is our DFT code's, extrapolated in its k-mesh and basis. What the cycles add to it is VASP's, on 108 k-points with the screening cut off at 100 eV. The numerical error is about ±0.08 eV, its largest part from the first step's extrapolations."], "values": {"band_gap_by_evGW₀_in_eV": 2.22, "least_direct_gap_by_evGW₀_in_eV": 4.61}, "structure": {"cell": {"a": 4.537}, "sites": [["B", "4a", 0, 0, 0], ["P", "4c", 0.25, 0.25, 0.25]], "relaxed_in": "r²SCAN", "starting_structure": "a measured one from the Crystallography Open Database"}, "notes_on_the_results": {"notes": ["Band gap by evGW₀: 2.22 eV, indirect, from Γ to a point near k = (0.83, 0, 0). The least direct gap is 4.61 eV, at Γ. Here k is in the reciprocal axes of the conventional cell.", "Between the two edge states r²SCAN gives a gap of 1.41 eV, one step of GW from it gives 2.15 and evGW₀ gives 2.22.", "One step keeps only the share Z of the correction, 0.80 at the top and 0.81 at the bottom, and iterating the levels restores part of the rest."], "on_the_method": {"caveats": ["The numerical error is about ±0.08 eV, its largest part from the first step's extrapolations."], "uncertainty_of_the_calculation": {"band gap": "0.08 eV"}}}, "run_times": {"this_calculation": ["Our DFT code, G₀W₀@r²SCAN quasiparticle energies with their ground state, 6 runs (2 atoms): from 2 s (16 k-points, 57 bands, 100 eV screening cutoff) to 27 s (16 k-points, 783 bands, 600 eV screening cutoff) on 4 vCPUs (Intel Xeon), summing to 80 s.", "Our DFT code, r²SCAN single point with band energies (2 atoms, 7×7×7 k-mesh, bands at 38 k-points): 1 s on 4 vCPUs (Intel Xeon)."]}}